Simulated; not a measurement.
{"formula": "Ca2P2O7", "space_group": "C2/m", "property": "band gap", "method": {"name": "HSE06, without phonons or spin–orbit coupling, but for the values that name the coupling", "program": "dft"}, "notes": ["Coordinates of k are in the reciprocal axes of the conventional cell."], "caution": "The crystal's structure or ground state is in some doubt; see the notes after the results.", "values": {"band_gap_eV": 7.18, "gap_type": "indirect", "valence_top_at": "zone-boundary point k = (0, 0, 0.5)", "conduction_bottom_at": "Γ", "least_direct_gap_eV": 7.42, "least_direct_gap_at": "Γ", "band_gap_with_spin_orbit_eV": 7.18}, "measured": ["Measured on Ca2P2O7 (phase not stated): optical gap 8.3 eV."], "structure": {"cell": {"a": 6.875, "b": 9.127, "c": 4.659, "beta": 100.85}, "sites": [["Ca", "4g", 0, 0.3083, 0], ["P", "4i", 0.214, 0, 0.413], ["O", "2c", 0, 0, 0.5], ["O", "4i", 0.3599, 0, 0.7012], ["O", "8j", 0.2263, 0.1388, 0.2355]], "relaxed_in": "r²SCAN", "starting_structure": "a calculated one from the Open Quantum Materials Database"}, "ground_state": {"method": "r²SCAN", "program": "dft", "energy_above_hull_meV_per_atom": 21, "band_gap_eV": 5.99, "magnetic_order": "none"}, "notes_on_the_results": {"notes": ["Spin–orbit coupling doesn't change the gap in r²SCAN on this structure, and so is taken not to change HSE06's.", "The remaining notes are on the crystal's structure and ground state.", "The crystal's relaxation began in space group Cm with 11 atoms in the primitive cell, and ended within 0.03 Å of the higher symmetry of space group C2/m.", "The crystal lies 21 meV per atom above another structure of this formula, in space group P4_1."], "on_the_method": {"known_error": "In our tests on 19 crystals other than halides to which it gave over 6 eV, HSE06 missed the measured gap, mostly an edge of absorption, by 0.65 eV on average, and was usually too narrow."}}, "run_times": {"this_property": ["HSE06 single point with band energies (11 atoms, 36 k-points, bands at 4 k-points): 10 s on 16 vCPUs (AMD EPYC).", "r²SCAN+SOC single point with band energies (11 atoms, 75 k-points, with a search for the band edges over many further k-points): 9 s on 16 vCPUs (AMD EPYC).", "Together these used 5.1 vCPU-minutes.", "Of these, the runs added for a study of the band edges with spin–orbit coupling (methods run: r²SCAN+SOC) used 2.4 vCPU-minutes.", "A calculation may also rest on runs that weren't added for it."]}}